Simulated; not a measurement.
{"formula": "Ba2ZnSb2", "space_group": "Ibam", "property": "point defect", "of": {"defect": "Zn on Ba's site"}, "method": {"name": "r²SCAN+rVV10 supercell at one k-point, searched from several starting structures in PBEsol, corrected for its size, and set against HSE06's band edges", "program": "VASP 6.6.1, with our DFT code for the band edges and the permittivity, and pydefect 0.10.1 for the correction", "known_error": "This sort of defect wasn't checked systematically, but donors' levels deeper than 0.1 eV were 0.4 eV from measured ones on average, and anion vacancies' 0.6 eV; formation energies were 0.5 eV off for Schottky and Frenkel pairs, nearly all in halides, and a like calculation of neutral oxygen vacancies was 0.8 eV off."}, "notes": ["Charges from +2 to −2 were calculated, in a supercell of 50 atoms whose images lie 13.1 Å apart. There, at one mean-value k-point, away from Γ, VASP relaxed 20 defect structures with PBEsol, and then, with r²SCAN+rVV10, the best at each charge that the defect held. A relaxation stops, often at its first step in the second functional, once it is predicted to gain under 4 meV more in the first or 8 meV in the second, and that gain is counted. One that runs out of steps may have up to 50 meV left. The size correction (after Kumagai and Oba) uses a static permittivity of 16 to 23 by axis.", "An electron that might trap itself beside it wasn't sought. Only the nearest neighbours are listed, so longer bonds may be left out.", "The remaining notes are on the crystal's structure and ground state.", "Without spin–orbit coupling, a narrow gap in r²SCAN+rVV10 of a compound of Sb, Te, Hg or Tl can be too wide as well as too narrow.", "With spin–orbit coupling a gap in r²SCAN+rVV10 is usually too narrow, so it needn't be nearer the real one than the gap without."], "values": {"host_band_gap_eV": 0.8, "stable_charges": [0, -2], "transition_levels": [{"charges": "0/-2", "above_valence_band_eV": 0.39, "below_conduction_band_eV": 0.41}], "formation_energy_with_fermi_level_at_valence_band_top_eV": {"+2": 2.14, "0": 1.78, "-1": 2.53, "-2": 2.56}, "formation_energy_with_fermi_level_in_mid_gap_eV": 1.76, "growth_for_these_energies": {"favours_the_defect": "most", "chemical_potentials_from_elements_at_0_K_eV": {"Zn": -0.07, "Ba": -2.12}, "in_equilibrium_with": ["solid BaZn₂Sb₂ from the Materials Project"]}, "opposite_growth": {"chemical_potentials_from_elements_at_0_K_eV": {"Zn": -0.13, "Ba": -1.35}, "in_equilibrium_with": ["solid Ba₅Sb₄ from the Materials Project", "solid BaZn₁₃ from the Materials Project"], "adds_to_formation_energy_eV": 0.82}}, "structure": {"cell": {"a": 7.197, "b": 14.161, "c": 6.966}, "sites": [["Ba", "8j", 0.2038, 0.3632, 0], ["Zn", "4a", 0, 0, 0.25], ["Sb", "8j", 0.2054, 0.1104, 0]], "relaxed_in": "r²SCAN+rVV10", "starting_structure": "a measured one from the Crystallography Open Database"}, "ground_state": {"method": "r²SCAN+rVV10", "program": "our DFT code", "energy_above_hull_meV_per_atom": 0, "magnetic_order": "none"}, "notes_on_the_results": {"notes": ["Aligned by the mean electrostatic potential, HSE06's valence-band top lies 0.15 eV below r²SCAN+rVV10's, and its conduction-band bottom 0.16 eV above r²SCAN+rVV10's, whose gap is 0.48 eV with the supercell's settings. These values leave out spin–orbit coupling, which narrows the ground state's gap by 0.20 eV. Unless it is said below, a deep level stays put while those edges move, so its depth changes by that edge's shift.", "The level (0/−2) takes more than one electron at once (negative U), and there the charge −1 lies 0.36 eV higher. No positive state was found to be stable in the gap (though the crossing (+2/0) lies only 0.18 eV inside the valence band).", "At a charge of 0, it has 3 Sb at 2.76 to 2.90 Å and 1 Ba at 3.52 Å, where Ba had 2 Zn at 3.37 Å, 6 Sb at 3.56 to 3.63 Å and 2 Ba at 4.55 Å (of which 1 Ba is now 4.79 Å away, 2 Zn are now 3.77 to 4.40 Å away and 3 Sb are now 4.74 to 4.90 Å away), and lies 1.5 Å off the site. At a charge of −2, it has 2 Zn at 2.60 Å, 2 Sb at 2.79 to 3.23 Å and 2 Ba at 4.22 to 4.26 Å, where Ba had 2 Zn at 3.37 Å, 6 Sb at 3.56 to 3.63 Å and 2 Ba at 4.55 Å (of which 4 Sb are now 3.95 to 4.26 Å away), and lies 0.8 Å off the site, and 2 Zn atoms have moved 1.5 Å towards the defect's site.", "At a charge of +2 it or the atoms near it can rearrange, but the best such structure that was found misses being stable by 0.35 eV where it comes nearest: it has 3 Sb at 2.70 to 2.76 Å, 1 Zn at 3.01 Å and 2 Ba at 3.97 Å, where Ba had 2 Zn at 3.37 Å, 6 Sb at 3.56 to 3.63 Å and 2 Ba at 4.55 Å (of which 1 Zn is now 4.65 Å away and 3 Sb are now 4.02 to 5.05 Å away), and lies 1.4 Å off the site, and one Sb atom has moved 2.4 Å towards the defect's site, and two Sb have formed a bond of 2.95 Å."]}, "run_times": {"this_property": ["Our DFT code, r²SCAN single point, 2 runs (10 atoms): 12 s (32 k-points) and 15 s (128 k-points) on 4 vCPUs (AMD EPYC).", "Our DFT code, r²SCAN single point with band energies (10 atoms, 72 k-points, bands at 80 k-points): 10 s on 16 vCPUs (AMD EPYC).", "Our DFT code, r²SCAN single point with band energies, 2 runs (10 atoms): 9 s (48 k-points, bands at 4 k-points) and 18 s (72 k-points, bands at 22 k-points) on 4 vCPUs.", "Our DFT code, HSE06 single point with band energies (10 atoms, 48 k-points, bands at 2 k-points): 3.6 min on 16 vCPUs (AMD EPYC).", "Our DFT code, r²SCAN DFPT Γ-point phonons, permittivity and Born charges with their ground state (10 atoms, 128 k-points, further k-points of its own for the field's response): 8.3 min on 4 vCPUs (Intel Xeon 6975P-C).", "pydefect, finite-size charge corrections, 19 runs: 2 to 4 s each on 4 vCPUs (AMD EPYC), summing to 58 s.", "Its runs, timed or not, include those on the perfect crystal, and any on an element, but not those behind its hull of competing phases."]}}